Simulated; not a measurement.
{"formula": "Nd2Te3", "space_group": "Pnma", "property": "the gap and the moments in a hybrid functional", "method": {"name": "a hybrid functional, starting from the crystal as relaxed in r²SCAN+rVV10", "program": "dft", "settings": {"hybrid": "B3LYP"}, "run_in": "B3LYP", "as_run": ["The DFT code calculated the crystal as relaxed in r²SCAN+rVV10, with no atom moved, in B3LYP, which has 20% exact exchange at every range, with parameters fitted to molecules."], "in_general": "Bands and any moments are made self-consistent in the hybrid from the ground state's magnetic order, with atoms held and without spin–orbit coupling. The less a crystal screens, the more exact exchange it needs. In our tests against 125 nonmagnetic solids' measured gaps, HSE06 was mostly nearer where PBE0 gave under 5 eV, which averaged 0.5 too wide. PBE0 was nearer above. Beyond 6.5 eV both fell short. The DFT code gives the levels and the moments, and our own scripts find the band edges among them.", "caveats": ["The 4f electrons of Nd are held in the core, so these bands lack their levels, some of which may really lie inside a gap.", "Spin–orbit coupling, which is left out, may narrow this gap. In our tests on 257 tellurides, pooled over methods from PBE and r²SCAN to hybrids and G₀W₀, it took 0.2 eV off the gap in the median, and up to 0.6.", "Our PAW files hold the 4f electrons of Nd in the core, as those of a trivalent ion, so its 4f moments and levels are left out unless a method treats that shell by name."]}, "notes": ["The DFT code calculated the crystal as relaxed in r²SCAN+rVV10, with no atom moved, in B3LYP, which has 20% exact exchange at every range, with parameters fitted to molecules.", "The 4f electrons of Nd are held in the core, so these bands lack their levels, some of which may really lie inside a gap."], "values": {"band_gap_by_B3LYP_in_eV": 0.89}, "structure": {"cell": {"a": 12.294, "b": 4.411, "c": 11.982}, "sites": [["Nd", "4c", 0.0166, 0.25, 0.1874], ["Nd", "4c", 0.1961, 0.25, 0.4985], ["Te", "4c", 0.1193, 0.25, 0.9428], ["Te", "4c", 0.2748, 0.25, 0.1982], ["Te", "4c", 0.4569, 0.25, 0.8764]], "relaxed_in": "r²SCAN+rVV10", "starting_structure": "a measured one from the Crystallography Open Database"}, "notes_on_the_results": {"notes": ["Band gap (B3LYP): 0.89 eV, direct, at Γ. Spin–orbit coupling, which is left out, may narrow this gap. In our tests on 257 tellurides, pooled over methods from PBE and r²SCAN to hybrids and G₀W₀, it took 0.2 eV off the gap in the median, and up to 0.6. r²SCAN+rVV10's own gap is 0.14 eV, and direct."]}, "run_times": {"this_calculation": ["B3LYP single point (20 atoms, 20 k-points): 3.0 min on 32 vCPUs (Intel Xeon).", "B3LYP single point with band energies, 2 runs (20 atoms, 20 k-points): 3.0 min (bands at 2 k-points) and 3.3 min (bands at 5 k-points) on 32 vCPUs (AMD EPYC).", "Together these used 5.0 vCPU-hours."]}}